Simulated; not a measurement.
{"formula": "CaBiO3", "space_group": "R3", "property": "surface energy and band edges", "of": {"face": "(1 0 -1 4)", "terminations": ["half a plane of O, with 2 O at 0.60 Å beneath it as cut", "half a plane of O, with O at 0.15 Å, O at 1.02 Å, O at 1.16 Å and CaBi at 1.43 Å beneath it as cut"]}, "method": {"name": "r²SCAN on a slab", "program": "dft"}, "notes": ["The cut leaves half of one plane on each side, and a face that ends in a whole plane can have very different values.", "The cut breaks 8.1 Bi–O (2.08 to 2.48 Å) and 8.1 Ca–O (2.30 to 2.45 Å) bonds per nm², for the two new faces together.", "The slab's two sides differ, so its energy and stress are their means, and any pair of numbers is in the order of the terminations.", "The slab is bare and stoichiometric. A learned potential (PET-OMat) chose its cut.", "The values leave out spin–orbit coupling.", "The remaining notes are on the crystal's structure and ground state.", "The gap in r²SCAN is typically 20 to 30% too narrow, by our tests."], "caution": "Some of these results are doubtful; see the notes after them.", "structure": {"cell": {"a": 5.881, "c": 14.836}, "sites": [["Ca", "3a", 0, 0, 0], ["Ca", "3a", 0, 0, 0.2218], ["Bi", "3a", 0, 0, 0.5028], ["Bi", "3a", 0, 0, 0.7159], ["O", "9b", 0.0677, 0.3403, 0.7813], ["O", "9b", 0.0711, 0.6801, 0.2821]], "relaxed_in": "r²SCAN", "starting_structure": "a calculated one from the Open Quantum Materials Database", "slab": {"atoms": 120, "thickness_A": 18.0, "surface_cell": {"a": 5.88, "b": 16.8, "gamma": 90.0}}}, "values": {"mean_surface_energy_J_per_m2": null, "ionisation_energy_eV": null, "electron_affinity_eV": null}, "ground_state": {"method": "r²SCAN", "program": "dft", "energy_above_hull_meV_per_atom": 0, "magnetic_order": "none"}, "notes_on_the_results": {"notes": ["As cut, the slab has an electric field inside, from a polar cut or from charge that passes between its sides, and it wasn't relaxed. Another termination of this face needn't have one. Such a field tilts a slab's levels, and makes its energy depend on its thickness. So its figures are unreliable, and none is given as a value."], "on_the_method": {"known_error": "None applies, since it gives no value."}}, "run_times": {"this_property": ["The learned potential PET-OMat, first guess at the structure, which DFT may not use (10 atoms): 7 s on 4 vCPUs (AMD EPYC).", "The learned potential PET-OMat, screening and relaxations of candidate slabs, 5 runs (at most 128 atoms): from 78 s (1 face) to 8.1 min (15 faces) on 16 vCPUs (AMD EPYC), summing to 16 min.", "r²SCAN single point, 27 runs: from 12 s (20 atoms, 72 k-points) to 9.2 min (100 atoms, 60 k-points, cell with vacuum) on 16 vCPUs (AMD EPYC), summing to 56 min.", "r²SCAN single point, 8 runs: from 12 s (10 atoms, 96 k-points) to 33 s (20 atoms, 40 k-points) on 4 vCPUs, summing to 2.9 min.", "r²SCAN relaxation in a fixed cell, 3 runs (cell with vacuum): from 14 s (30 atoms, 9 k-points, 7 steps) to 74 s (50 atoms, 49 k-points, 9 steps) on 16 vCPUs (AMD EPYC), summing to 1.9 min.", "HSE06 single point with band energies (10 atoms, 4×4×4 k-mesh, bands at 3 k-points): 22 s on 16 vCPUs (AMD EPYC).", "r²SCAN single point with band energies (10 atoms, 4×4×4 k-mesh, bands at 1 k-point): 6 s on 4 vCPUs (AMD EPYC).", "HSE06 single point (30 atoms, 16 k-points, cell with vacuum): 64 s on 16 vCPUs (AMD EPYC).", "Together these used 20 vCPU-hours.", "These runs were for 9 cuts of its faces together."]}}